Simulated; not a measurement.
{"formula": "ZnMoO4", "space_group": "P-1", "property": "the electronic and static permittivities, Born charges and optical vibrations at Γ", "method": {"name": "the dielectric response, starting from the crystal as relaxed in RPBE", "program": "our DFT code", "run_in": "RPBE", "as_run": ["Our DFT code calculated the response to a field and the vibrations at Γ by perturbation theory in RPBE, for the relaxed crystal."], "by_quantity": ["birefringence: RPBE, of the electrons alone, at long wavelengths; in size", "refractive index: RPBE, of the electrons alone, at long wavelengths"], "in_general": "Perturbation theory gives the electronic permittivity and, except in most magnets, the Born charges. Where it can't take the ground state's functional, another stands in. Harmonic vibrations give the ions' part. Against measurements, r²SCAN's electronic permittivity was typically 5% off (HSE06's 2%), at worst 31% high or 66% low, and the top frequency 3%. Across 120 crystals, r²SCAN's static permittivity was typically 4% off below 20, and 21% above. Our DFT code gives the electrons' response and force constants. A repeat uses VASP. Our own scripts take slopes where runs give only forces or Berry phases, impose symmetry and sum rules, find the modes, and apply Gonze and Lee's formulas."}, "notes": ["Our DFT code calculated the response to a field and the vibrations at Γ by perturbation theory in RPBE, for the relaxed crystal."], "structure": {"cell": {"a": 7.159, "b": 8.644, "c": 10.208, "alpha": 99.92, "beta": 105.58, "gamma": 102.48}, "sites": [["Zn", "2i", 0.0325, 0.1264, 0.2843], ["Zn", "2i", 0.2501, 0.6887, 0.9096], ["Zn", "2i", 0.4649, 0.2694, 0.5324], ["Mo", "2i", 0.0163, 0.2728, 0.6293], ["Mo", "2i", 0.2991, 0.4104, 0.1555], ["Mo", "2i", 0.5009, 0.0269, 0.2429], ["O", "2i", 0.0235, 0.1111, 0.7171], ["O", "2i", 0.0589, 0.2744, 0.1495], ["O", "2i", 0.1386, 0.2499, 0.4931], ["O", "2i", 0.1353, 0.4629, 0.7511], ["O", "2i", 0.2377, 0.7377, 0.4532], ["O", "2i", 0.2444, 0.5542, 0.0596], ["O", "2i", 0.266, 0.8543, 0.7719], ["O", "2i", 0.3419, 0.9079, 0.0788], ["O", "2i", 0.3646, 0.1512, 0.325], ["O", "2i", 0.4465, 0.3021, 0.0837], ["O", "2i", 0.4408, 0.5147, 0.3331], ["O", "2i", 0.4352, 0.106, 0.6521]], "relaxed_in": "RPBE", "starting_structure": "a measured one from the Crystallography Open Database"}, "values": {"electronic_permittivity": 3.47, "static_permittivity": 10.1, "refractive_index": 1.862, "birefringence": 0.093, "lowest_optical_vibration_at_Γ_in_cm⁻¹": 47, "highest_vibration_at_Γ_without_the_longitudinal_shift_in_cm⁻¹": 949, "highest_vibration_at_Γ_with_the_longitudinal_shift_in_cm⁻¹": 959}, "notes_on_the_results": {"notes": ["Electronic permittivity ε∞, with the ions held: principal values of 3.29, 3.47 and 3.64, with a mean of 3.47. Well below the gap and above the vibrations, the mean gives a refractive index of 1.862, and the birefringence is 0.093.", "Born charges in e, as means over directions, with their range over an element's sites: Zn +2.69 to +3.22, Mo +3.52 to +3.93, O −2.05 to −1.41.", "Static permittivity, with the ions free and the cell held: principal values of 7.95, 8.86 and 13.5, with a mean of 10.1. Of the 6.64 that the ions add to the mean, 1.80 comes from the vibration at 121 cm⁻¹ (kinetic energy 61% Zn, 22% O and 16% Mo) and 0.75 from that at 125 cm⁻¹ (79% Zn, 11% O and 10% Mo). The lowest vibration that adds 0.1 or more is at 87 cm⁻¹ (54% O, 27% Zn and 19% Mo), and adds 0.10. The polar vibrations' mean frequency, weighted by what each adds and taken over inverse squares, is 144 cm⁻¹.", "Optical vibrations at Γ, without the longitudinal shift, run from 47 to 949 cm⁻¹, and number 105. The lowest one's kinetic energy is 45% Mo, 33% O and 22% Zn, and the highest one's 90% O and 10% Mo. With the field that a long polar wave brings, the highest frequency in any direction is 959 cm⁻¹."]}, "run_times": {"this_calculation": ["Our DFT code, RPBE DFPT Γ-point phonons, permittivity and Born charges with their ground state (36 atoms, 18 k-points, 18-point k-mesh for the density and further k-points of its own for the field's response): 2.0 min on 16 vCPUs (AMD EPYC)."]}}